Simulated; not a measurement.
{"formula": "Sr2Ir4InGe3", "space_group": "P-4m2", "property": "Mössbauer parameters", "of": {"nucleus": "193Ir"}, "method": {"name": "r²SCAN", "program": "dft", "known_error": "These runs use's own PAW data, which differ from the ground state's."}, "notes": ["Spin–orbit coupling is left out, which can move the gradients at and beside Ir and In. In our tests it moved some heavy elements' by next to nothing, and Bi's in Bi₂Se₃ by over half."], "structure": {"cell": {"a": 4.298, "c": 10.553}, "sites": [["Sr", "2g", 0, 0.5, 0.2438], ["Ir", "1a", 0, 0, 0], ["Ir", "1b", 0.5, 0.5, 0], ["Ir", "2g", 0, 0.5, 0.6423], ["In", "1c", 0.5, 0.5, 0.5], ["Ge", "1d", 0, 0, 0.5], ["Ge", "2g", 0, 0.5, 0.8784]], "relaxed_in": "r²SCAN", "starting_structure": "a calculated one from the Alexandria database"}, "values": {"sites": {"Ir1": {"isomer_shift_mm_per_s": -0.48, "quadrupole_splitting_mm_per_s": 1.91, "Vzz_1e21_V_per_m2": 12.4, "asymmetry": 0, "Vzz_axis": "along c"}, "Ir2": {"isomer_shift_mm_per_s": -0.52, "quadrupole_splitting_mm_per_s": 1.89, "Vzz_1e21_V_per_m2": 12.2, "asymmetry": 0, "Vzz_axis": "along c"}, "Ir3": {"isomer_shift_mm_per_s": 0.7, "quadrupole_splitting_mm_per_s": -2.55, "Vzz_1e21_V_per_m2": -16.2, "asymmetry": 0.35, "Vzz_axis": "along c (towards a neighbouring Ge)"}}, "mean_isomer_shift_mm_per_s": 0.1}, "ground_state": {"method": "r²SCAN", "program": "dft", "energy_above_hull_meV_per_atom": 52, "magnetic_order": "none"}, "notes_on_the_results": {"notes": ["The parameters are for atoms at rest. Velocities are for the γ ray of 73 keV. The splitting has the sign of eQVzz, for the ground level's tabulated quadrupole moment Q of +751 mb (Stone, IAEA, INDC(NDS)-0833, 2021). A site's number counts its element's sites in the structure's order.", "By Löwdin's projections in the DFT code, Ir1's d orbitals hold 8.11 electrons, and dxy + dx²−y² − (dxz + dyz)/2 − dz² is −0.27, with z along the axis of Vzz; Ir2's d orbitals hold 8.11 electrons, and dxy + dx²−y² − (dxz + dyz)/2 − dz² is −0.27, with z along the axis of Vzz; Ir3's d orbitals hold 8.23 electrons, and dxy + dx²−y² − (dxz + dyz)/2 − dz² is +0.11, with z along the axis of Vzz. These counts move charge from anions to cations, so they compare only between sites with like neighbours, and to about 0.03 electron. A positive imbalance makes Vzz more positive, but uneven p orbitals, which aren't counted, often outweigh it.", "The isomer shift is against Ir metal, from the density at the nucleus by a straight line that is fitted to the measured shifts of 7 sites. So few sites make the known error itself unsure, and five of them are complex ions, which we calculated in salts of our own choice."]}, "run_times": {"this_property": ["r²SCAN single point with electric field gradients (10 atoms, 1,960 k-points): 91 s on 4 vCPUs (Intel Xeon).", "r²SCAN single point with electric field gradients on a coarser k-mesh as a check (10 atoms, 968 k-points): 46 s on 4 vCPUs (Intel Xeon).", "r²SCAN single point (10 atoms, 432 k-points): 44 s on 4 vCPUs (AMD EPYC).", "Together these used 12 vCPU-minutes."]}}